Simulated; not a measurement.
{"material": "amorphous Hf₀.₈Al₀.₂O₁.₃₈N₀.₃₅ on monolayer WSe₂", "family": "amorphous insulators on monolayer channels", "design": {"channel": "WSe2", "host": "Hf", "guest": "Al", "share": 0.2, "nitrogen": 0.2}, "what": "one periodic stack of amorphous Hf₀.₈Al₀.₂O₁.₃₈N₀.₃₅ and monolayer WSe₂, with two interfaces", "formula": "Al9Hf37W12H8N17O66Se24", "method": "A stack is periodic, with one perfect trigonal prismatic sheet of 12 formula units between the two faces of a film of the insulator. The film was melted and quenched alone by the learned potential PET-MAD, with every mass set to 25 u, and four hydrogens on each face, which extra anions balance (two H₂O in an oxide). Restraints kept it within 21 Å, the anions apart, and each hydrogen on an anion near its face. That potential, with D3's dispersion, laid the sheet on the film and set the stack's height. Then r²SCAN+rVV10 relaxed its atoms for up to about eight steps at Γ, and r²SCAN at one other k-point lined up the sheet and the film's middle by the potentials at their atoms. The insulator's edges are medians over 6 cells of the glass alone, which PET-MAD quenched and r²SCAN relaxed. They are from PBE0 with 1/ε∞ of exact exchange, in one snapshot of PET-MAD's zero-point and 300 K vibrations. The sheet is cut from the 2H crystal, as r²SCAN+rVV10 relaxes that. Its edges are the free sheet's in HSE06, each moved as spin–orbit coupling moves r²SCAN's. The code is our DFT code, but for the crystal, the spin–orbit shifts and the glass's ε∞, which are VASP's.", "check_against_measurements": {"summary": "This method failed its check, against 20 barriers for holes by photoemission on MoS₂ and WS₂ of one or more layers. A change of insulator was 1.31 eV off (root mean square), where 0.5 was allowed and predicting no change gives 1.28. The values were 1.0 eV off, and the worst, one each of TiO₂ and ZnO, 2.5 eV. Three changes of channel on silica were 0.95 eV off, against 0.57. Six conduction edges by internal photoemission were from 0.4 eV too low to 1.4 eV too high. These figures are from before hydrogen was tethered to the anions in the melt. The channel's gap, which the barrier for electrons subtracts, is unchecked, as are the density, the permittivity and the bonds.", "properties": {}}, "caveats": ["The barriers rest on the dipoles of the film's faces, which the potential and the assumed amount of hydrogen set, and the standard errors leave that out. The potential feels no long-range field, and nothing keeps a film unpolarised. So a stack's barriers are for the film's middle, between faces whose own can differ by 2 eV. An insulator that is grown on a sheet may meet it quite differently, and its screening of the sheet's gap isn't included.", "A stack has a gap if r²SCAN gives it over 0.3 eV at its one k-point. The others are averaged in, and the mean is unsound if they are the majority.", "By our own rule, a cell is partly crystallised if its cations' strongest Bragg peak is over half a perfect crystal's. Glassy ones have 0.15 to 0.4 of it, and some lie between.", "The hybrid's gaps of these glasses can miss those of real films by about 2 eV either way. Silica's is 9.9 eV against a measured 8.9 (Afanas'ev and Stesmans, 2000).", "The quick quench leaves defects in some films, such as molecules of water, or silicon with under four anions."], "this_stack": {"electron_barrier_ev": 1.47, "hole_barrier_ev": 1.632, "r2scan_gap_at_one_k_point_ev": 2.271}, "mean_of_all_stacks": {"electron_barrier_ev": 1.366, "hole_barrier_ev": 1.744, "percent_with_a_gap": 100.0}, "partly_crystallised": false, "strongest_bragg_peak_of_the_cations": 0.257, "closest_pair_across_without_hydrogen": {"atoms": "Se–O", "angstrom": 2.9}, "hydrogens_on_no_anion": 0, "oxygens_with_two_or_more_hydrogens": 0, "quench_ps": 13.8, "structure_from_learned_potential": {"lattice_angstrom": [[11.424, 0.0, 0.0], [-5.712, 9.894, 0.0], [0.0, 0.0, 24.568]], "sites_fractional": [["W", 0.1493, 0.6561, 0.0761], ["Se", 0.8149, 0.3218, 0.0085], ["Se", 0.8155, 0.3218, 0.1426], ["W", 0.3152, 0.9896, 0.0765], ["Se", 0.9816, 0.656, 0.0085], ["Se", 0.9803, 0.6546, 0.1427], ["W", 0.1486, 0.1557, 0.0766], ["Se", 0.8147, 0.8227, 0.0087], ["Se", 0.815, 0.823, 0.1443], ["W", 0.3143, 0.4873, 0.0761], ["Se", 0.9821, 0.1549, 0.0085], ["Se", 0.9818, 0.1559, 0.1439], ["W", 0.4816, 0.8246, 0.0772], ["Se", 0.149, 0.4892, 0.0081], ["Se", 0.1502, 0.4889, 0.1428], ["W", 0.4812, 0.3219, 0.0764], ["Se", 0.1488, 0.9893, 0.0086], ["Se", 0.1481, 0.9888, 0.1441], ["W", 0.6486, 0.6566, 0.0766], ["Se", 0.3151, 0.3214, 0.0083], ["Se", 0.3154, 0.3225, 0.1447], ["W", 0.8152, 0.9897, 0.0765], ["Se", 0.4809, 0.6574, 0.0108], ["Se", 0.48, 0.6551, 0.1437], ["W", 0.6473, 0.1548, 0.0762], ["Se", 0.3158, 0.8235, 0.0087], ["Se", 0.3139, 0.8226, 0.1445], ["W", 0.8136, 0.4887, 0.0756], ["Se", 0.4815, 0.1556, 0.0086], ["Se", 0.4819, 0.156, 0.1442], ["W", 0.9816, 0.8234, 0.0762], ["Se", 0.6474, 0.4898, 0.0085], ["Se", 0.6474, 0.4897, 0.1433], ["W", 0.9831, 0.3218, 0.0758], ["Se", 0.6484, 0.9888, 0.0088], ["Se", 0.6488, 0.9901, 0.1447], ["Hf", 0.8523, 0.9621, 0.6111], ["Hf", 0.5372, 0.9222, 0.5931], ["O", 0.306, 0.1809, 0.8747], ["Al", 0.0952, 0.474, 0.7283], ["Hf", 0.6211, 0.6739, 0.817], ["O", 0.0675, 0.6141, 0.3431], ["O", 0.5544, 0.5937, 0.3707], ["Hf", 0.904, 0.5641, 0.7105], ["N", 0.9241, 0.3957, 0.6839], ["Hf", 0.39, 0.6694, 0.6998], ["O", 0.1965, 0.8467, 0.5811], ["Hf", 0.8085, 0.4932, 0.5087], ["Hf", 0.1735, 0.6497, 0.5952], ["Al", 0.376, 0.9062, 0.4586], ["O", 0.2653, 0.1157, 0.6138], ["Hf", 0.9589, 0.9973, 0.4662], ["O", 0.2097, 0.7542, 0.4426], ["O", 0.1825, 0.5325, 0.6591], ["N", 0.1893, 0.2571, 0.6719], ["O", 0.001, 0.3609, 0.3363], ["O", 0.2873, 0.002, 0.4812], ["O", 0.966, 0.051, 0.3832], ["O", 0.7293, 0.2736, 0.377], ["Hf", 0.6238, 0.0706, 0.3556], ["Al", 0.2905, 0.3215, 0.2752], ["O", 0.8178, 0.9329, 0.6935], ["N", 0.6059, 0.8698, 0.354], ["O", 0.0288, 0.9423, 0.659], ["O", 0.3769, 0.3141, 0.7657], ["N", 0.537, 0.1503, 0.3035], ["O", 0.6103, 0.7674, 0.2529], ["Hf", 0.302, 0.1133, 0.8028], ["O", 0.7204, 0.5376, 0.6959], ["O", 0.7849, 0.4155, 0.773], ["O", 0.9721, 0.0104, 0.2814], ["Hf", 0.9397, 0.5935, 0.2814], ["N", 0.8102, 0.7702, 0.3355], ["O", 0.0055, 0.7883, 0.263], ["Hf", 0.7491, 0.6821, 0.4101], ["Hf", 0.1683, 0.4997, 0.2927], ["O", 0.3488, 0.8218, 0.7232], ["O", 0.9046, 0.1453, 0.4983], ["O", 0.8005, 0.7361, 0.6124], ["O", 0.6854, 0.1423, 0.562], ["Hf", 0.6253, 0.5635, 0.6295], ["Hf", 0.3413, 0.0318, 0.5627], ["O", 0.6856, 0.893, 0.5714], ["Al", 0.612, 0.8671, 0.429], ["O", 0.7522, 0.4287, 0.2528], ["Hf", 0.2643, 0.7773, 0.3539], ["O", 0.4895, 0.1691, 0.7714], ["O", 0.8874, 0.1506, 0.6272], ["O", 0.1446, 0.1409, 0.4678], ["O", 0.6642, 0.042, 0.4417], ["O", 0.2777, 0.0066, 0.7148], ["O", 0.0166, 0.6609, 0.6422], ["Hf", 0.996, 0.8026, 0.5957], ["O", 0.4632, 0.3616, 0.3071], ["O", 0.4814, 0.3667, 0.6602], ["O", 0.3964, 0.2545, 0.5242], ["O", 0.9735, 0.6848, 0.5288], ["O", 0.829, 0.33, 0.4795], ["O", 0.9695, 0.9451, 0.5503], ["O", 0.2612, 0.1467, 0.2728], ["N", 0.7926, 0.1042, 0.3011], ["N", 0.1196, 0.0844, 0.7626], ["O", 0.5689, 0.6624, 0.8911], ["N", 0.5169, 0.7251, 0.7671], ["Hf", 0.4726, 0.6822, 0.3131], ["Hf", 0.8019, 0.2648, 0.7461], ["O", 0.4883, 0.4893, 0.5672], ["O", 0.2141, 0.2994, 0.3466], ["N", 0.168, 0.3286, 0.5668], ["Hf", 0.6721, 0.9078, 0.7465], ["O", 0.124, 0.305, 0.2565], ["Hf", 0.391, 0.4034, 0.382], ["Hf", 0.5655, 0.3559, 0.733], ["Hf", 0.9428, 0.9097, 0.7458], ["O", 0.0451, 0.5288, 0.2437], ["Hf", 0.0419, 0.3473, 0.513], ["N", 0.666, 0.5156, 0.4714], ["Al", 0.3027, 0.159, 0.4637], ["N", 0.9739, 0.8344, 0.4293], ["N", 0.6525, 0.2362, 0.6873], ["O", 0.4542, 0.0354, 0.6262], ["O", 0.352, 0.5021, 0.2731], ["Hf", 0.9184, 0.4244, 0.3947], ["Hf", 0.1857, 0.8138, 0.7555], ["O", 0.4459, 0.9473, 0.5265], ["O", 0.6634, 0.071, 0.7678], ["O", 0.8115, 0.5145, 0.3484], ["Hf", 0.0637, 0.3199, 0.6345], ["Hf", 0.0036, 0.9041, 0.3448], ["Hf", 0.29, 0.591, 0.4509], ["Hf", 0.3252, 0.3124, 0.6003], ["O", 0.9359, 0.573, 0.4421], ["Hf", 0.0055, 0.1862, 0.3196], ["N", 0.4171, 0.9655, 0.3858], ["Hf", 0.49, 0.0419, 0.7081], ["O", 0.6254, 0.4987, 0.8005], ["O", 0.1868, 0.907, 0.3378], ["Hf", 0.7726, 0.2953, 0.6181], ["Hf", 0.1952, 0.2939, 0.7513], ["Hf", 0.756, 0.8985, 0.297], ["O", 0.2603, 0.5004, 0.7471], ["O", 0.1899, 0.5745, 0.5257], ["O", 0.9822, 0.7589, 0.7438], ["O", 0.7328, 0.4332, 0.5858], ["O", 0.3692, 0.7454, 0.6142], ["O", 0.0106, 0.3033, 0.7587], ["O", 0.3232, 0.7284, 0.2849], ["N", 0.4045, 0.2367, 0.4032], ["O", 0.0806, 0.606, 0.7564], ["Al", 0.7507, 0.151, 0.4955], ["Hf", 0.3608, 0.0949, 0.3414], ["Al", 0.1856, 0.0817, 0.6806], ["O", 0.523, 0.637, 0.6617], ["O", 0.4498, 0.7813, 0.4589], ["O", 0.5807, 0.9302, 0.676], ["Al", 0.0493, 0.7416, 0.4598], ["O", 0.7361, 0.8295, 0.4504], ["N", 0.2398, 0.9122, 0.8248], ["Hf", 0.6321, 0.3478, 0.321], ["N", 0.297, 0.596, 0.3696], ["N", 0.7876, 0.8523, 0.7982], ["O", 0.0854, 0.4285, 0.4391], ["O", 0.3787, 0.4679, 0.461], ["O", 0.9683, 0.4017, 0.5775], ["Al", 0.4971, 0.4385, 0.5007], ["H", 0.7465, 0.3794, 0.2197], ["H", 0.7928, 0.16, 0.2685], ["H", 0.1819, 0.0794, 0.2538], ["H", 0.9606, 0.8145, 0.2364], ["H", 0.5302, 0.6749, 0.9237], ["H", 0.7069, 0.4956, 0.81], ["H", 0.2358, 0.8872, 0.8646], ["H", 0.3236, 0.2359, 0.9064]]}, "structure_after_r2scan": {"lattice_angstrom": [[11.424, 0.0, 0.0], [-5.712, 9.894, 0.0], [0.0, 0.0, 24.568]], "sites_fractional": [["W", 0.1082, 0.6049, 0.0729], ["Se", 0.7742, 0.272, 0.0051], ["Se", 0.7747, 0.2709, 0.1399], ["W", 0.2752, 0.9392, 0.0731], ["Se", 0.9412, 0.6058, 0.0051], ["Se", 0.9414, 0.6062, 0.1401], ["W", 0.1072, 0.1057, 0.0732], ["Se", 0.7743, 0.7725, 0.0048], ["Se", 0.775, 0.7725, 0.1413], ["W", 0.2747, 0.44, 0.073], ["Se", 0.941, 0.1048, 0.0048], ["Se", 0.9412, 0.106, 0.1414], ["W", 0.4409, 0.7721, 0.0736], ["Se", 0.1084, 0.4391, 0.0043], ["Se", 0.1085, 0.4382, 0.1405], ["W", 0.442, 0.2717, 0.0728], ["Se", 0.1084, 0.9396, 0.0049], ["Se", 0.1087, 0.9401, 0.1406], ["W", 0.6079, 0.6063, 0.0731], ["Se", 0.2745, 0.2725, 0.0057], ["Se", 0.2759, 0.2736, 0.1407], ["W", 0.7747, 0.939, 0.0732], ["Se", 0.4408, 0.6058, 0.0056], ["Se", 0.4411, 0.6059, 0.1416], ["W", 0.6065, 0.1043, 0.0728], ["Se", 0.2748, 0.7722, 0.0052], ["Se", 0.2736, 0.7715, 0.1416], ["W", 0.7736, 0.439, 0.0728], ["Se", 0.4411, 0.105, 0.0046], ["Se", 0.4414, 0.1055, 0.1414], ["W", 0.9411, 0.7732, 0.0727], ["Se", 0.6077, 0.4397, 0.0047], ["Se", 0.6066, 0.439, 0.1408], ["W", 0.9427, 0.2723, 0.0725], ["Se", 0.6075, 0.938, 0.0052], ["Se", 0.6076, 0.9389, 0.1414], ["Hf", 0.863, 0.9744, 0.6123], ["Hf", 0.5485, 0.9361, 0.594], ["O", 0.3137, 0.1947, 0.8744], ["Al", 0.1072, 0.4889, 0.7293], ["Hf", 0.6291, 0.6922, 0.82], ["O", 0.0797, 0.6251, 0.3418], ["O", 0.5669, 0.605, 0.3727], ["Hf", 0.9147, 0.579, 0.7119], ["N", 0.9344, 0.4098, 0.6849], ["Hf", 0.4008, 0.6831, 0.6997], ["O", 0.2077, 0.861, 0.5827], ["Hf", 0.8169, 0.5047, 0.5087], ["Hf", 0.1844, 0.6643, 0.5962], ["Al", 0.3858, 0.9185, 0.4595], ["O", 0.2758, 0.1271, 0.616], ["Hf", 0.9692, 0.0121, 0.4676], ["O", 0.2189, 0.7642, 0.4435], ["O", 0.193, 0.547, 0.66], ["N", 0.2004, 0.2711, 0.6737], ["O", 0.0103, 0.3729, 0.3371], ["O", 0.2955, 0.0126, 0.4828], ["O", 0.9787, 0.0672, 0.385], ["O", 0.7405, 0.2866, 0.3758], ["Hf", 0.6354, 0.083, 0.3556], ["Al", 0.3004, 0.3324, 0.2788], ["O", 0.8263, 0.94, 0.6944], ["N", 0.6203, 0.882, 0.3547], ["O", 0.0393, 0.9545, 0.6603], ["O", 0.3874, 0.3274, 0.7669], ["N", 0.5463, 0.1593, 0.3034], ["O", 0.6221, 0.7776, 0.2537], ["Hf", 0.3123, 0.1252, 0.8035], ["O", 0.731, 0.5516, 0.6974], ["O", 0.7959, 0.4309, 0.7743], ["O", 0.9885, 0.0236, 0.2834], ["Hf", 0.9527, 0.5974, 0.2774], ["N", 0.8226, 0.7845, 0.3386], ["O", 0.0022, 0.7856, 0.2615], ["Hf", 0.7628, 0.6955, 0.4123], ["Hf", 0.182, 0.5103, 0.295], ["O", 0.3598, 0.8348, 0.7245], ["O", 0.9148, 0.1604, 0.4997], ["O", 0.8118, 0.748, 0.6135], ["O", 0.6963, 0.1566, 0.5625], ["Hf", 0.6363, 0.5759, 0.6304], ["Hf", 0.3531, 0.0466, 0.5639], ["O", 0.6969, 0.9066, 0.5726], ["Al", 0.6244, 0.8809, 0.43], ["O", 0.7668, 0.4271, 0.25], ["Hf", 0.274, 0.7897, 0.3541], ["O", 0.5003, 0.1833, 0.7723], ["O", 0.8963, 0.1616, 0.6299], ["O", 0.1539, 0.1571, 0.4715], ["O", 0.6757, 0.0555, 0.4422], ["O", 0.2888, 0.0202, 0.7165], ["O", 0.0274, 0.6749, 0.6436], ["Hf", 0.0075, 0.8161, 0.5963], ["O", 0.4743, 0.3688, 0.3097], ["O", 0.4927, 0.3798, 0.6623], ["O", 0.4052, 0.2653, 0.5262], ["O", 0.9868, 0.6946, 0.53], ["O", 0.835, 0.3438, 0.4789], ["O", 0.9798, 0.9583, 0.5516], ["O", 0.2709, 0.1596, 0.2732], ["N", 0.8031, 0.1149, 0.3007], ["N", 0.1299, 0.0974, 0.7634], ["O", 0.5672, 0.7018, 0.8929], ["N", 0.5291, 0.7397, 0.7677], ["Hf", 0.4854, 0.6951, 0.3141], ["Hf", 0.8131, 0.2808, 0.7477], ["O", 0.4973, 0.5008, 0.5691], ["O", 0.2253, 0.316, 0.3485], ["N", 0.1779, 0.3397, 0.5695], ["Hf", 0.6835, 0.9226, 0.7469], ["O", 0.1355, 0.3142, 0.2579], ["Hf", 0.403, 0.4164, 0.3842], ["Hf", 0.5766, 0.3711, 0.7351], ["Hf", 0.9526, 0.9217, 0.7473], ["O", 0.0703, 0.5443, 0.2418], ["Hf", 0.056, 0.3609, 0.5144], ["N", 0.6723, 0.5254, 0.473], ["Al", 0.3091, 0.1692, 0.4659], ["N", 0.9891, 0.8526, 0.4315], ["N", 0.6639, 0.2512, 0.689], ["O", 0.4678, 0.0507, 0.6272], ["O", 0.3654, 0.5125, 0.2748], ["Hf", 0.929, 0.4404, 0.3944], ["Hf", 0.1964, 0.8264, 0.7564], ["O", 0.4553, 0.9587, 0.5277], ["O", 0.6732, 0.0854, 0.7681], ["O", 0.8251, 0.5243, 0.3442], ["Hf", 0.0728, 0.3317, 0.6366], ["Hf", 0.0152, 0.9172, 0.3467], ["Hf", 0.3012, 0.6055, 0.4519], ["Hf", 0.3354, 0.3241, 0.6024], ["O", 0.9354, 0.5911, 0.4396], ["Hf", 0.0148, 0.1981, 0.3204], ["N", 0.4271, 0.9779, 0.3866], ["Hf", 0.5014, 0.0555, 0.7093], ["O", 0.6353, 0.5161, 0.8035], ["O", 0.1978, 0.9187, 0.3361], ["Hf", 0.7822, 0.3089, 0.619], ["Hf", 0.2057, 0.3075, 0.7535], ["Hf", 0.7683, 0.91, 0.297], ["O", 0.2722, 0.5144, 0.7476], ["O", 0.2034, 0.5869, 0.5282], ["O", 0.9921, 0.7716, 0.7458], ["O", 0.7434, 0.4472, 0.5864], ["O", 0.3799, 0.76, 0.6158], ["O", 0.0225, 0.3176, 0.7589], ["O", 0.3382, 0.7418, 0.2868], ["N", 0.4084, 0.245, 0.4053], ["O", 0.0924, 0.62, 0.7576], ["Al", 0.7617, 0.1665, 0.4957], ["Hf", 0.3718, 0.1083, 0.3424], ["Al", 0.1954, 0.095, 0.6824], ["O", 0.5347, 0.6507, 0.6625], ["O", 0.4609, 0.7957, 0.459], ["O", 0.5905, 0.9415, 0.677], ["Al", 0.0598, 0.7542, 0.4611], ["O", 0.7473, 0.8422, 0.4521], ["N", 0.2518, 0.9241, 0.8256], ["Hf", 0.6461, 0.3585, 0.3186], ["N", 0.309, 0.6069, 0.3709], ["N", 0.7962, 0.867, 0.7995], ["O", 0.0938, 0.4484, 0.441], ["O", 0.3861, 0.4786, 0.463], ["O", 0.9776, 0.4102, 0.5781], ["Al", 0.504, 0.4493, 0.5028], ["H", 0.7562, 0.3731, 0.2179], ["H", 0.8027, 0.1729, 0.269], ["H", 0.1815, 0.0973, 0.2593], ["H", 0.0328, 0.8431, 0.23], ["H", 0.5111, 0.7381, 0.904], ["H", 0.7162, 0.5133, 0.814], ["H", 0.2482, 0.9018, 0.8657], ["H", 0.3112, 0.2282, 0.9098]]}, "definitions": "The barrier for holes is the channel's valence edge less the insulator's, and that for electrons is the insulator's conduction edge less the channel's. By our own rule, the glass's valence edge passes over one filled level for every 20 anions, which in oxides usually puts it 0.2 to 0.7 eV under the highest, and with nitrogen can put it further. Its conduction edge passes over up to as many empty levels that are spread over fewer than ten atoms.", "run_times": ["r²SCAN and HSE06 on the channel in our DFT code, 2 runs (3 to 12 atoms): 24 to 45 s each on 16 vCPUs (AMD EPYC, Intel Xeon).", "melt, quench and vibrations of the glass with PET-MAD, 6 runs (109 atoms): 2,021 to 3,197 s each on 4 vCPUs (AMD EPYC).", "r²SCAN relaxation of the glass in our DFT code, 6 runs (109 atoms): 165 to 440 s each on 16 vCPUs (AMD EPYC).", "levels of the glass in our DFT code, once with HSE06 and twice with dielectric-dependent PBE0, 6 runs (109 atoms): 573 to 859 s each on 16 vCPUs (AMD EPYC, Intel Xeon).", "melt and quench of the film with PET-MAD, 16 runs (137 atoms): 1,731 to 6,063 s each on 4 vCPUs (AMD EPYC).", "relaxation of the sheet on the film with PET-MAD and D3, 16 runs (173 atoms): 442 to 648 s each on 4 vCPUs (AMD EPYC).", "r²SCAN+rVV10 relaxation of the stack in our DFT code, 16 runs (173 atoms): 139 to 261 s each on 16 vCPUs (AMD EPYC, Intel Xeon)."]}